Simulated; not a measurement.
{"step": "CHCNH2* → CCNH2* + H*", "face": "NiSi(111)", "about": "Part of a network of reactions for the thermal atomic layer deposition of NiSi on itself. The slab was cut from the crystal at rev-vdW-DF2's lattice (a = 5.156, b = 3.364, c = 5.600 Å), and is 8.2 Å thick, with its lowest 57% of atoms held and Ni and Si outermost. In rev-vdW-DF2 it had the lowest surface energy, by only 1 to 3%, of 39 endings of 9 low-index faces that aren't polar, each in its smallest cell, at chemical potentials midway between those of the film's equilibria with its two neighbouring solids. In rev-vdW-DF2's tests of this slab with Cl, CO and an adatom, a finer k-mesh than the energies' moved an energy of adsorption by up to 0.01 eV (0.8%), a wider cell (where the site was the same) by 0.009 eV (0.7%), and more held layers by 0.03 eV (2.3%), where the percentages are of those energies' mean size.", "method": "Plane-wave PAW DFT in our DFT code. rev-vdW-DF2 made the structures and vibrations, from starts that learned potentials proposed, and r²SCAN+rVV10, optB88-vdW and RPBE are single points on those structures. optB88-vdW is close kin to rev-vdW-DF2, so their agreement shows little, and RPBE has no dispersion, so it binds large fragments too weakly. A star marks what is adsorbed. Each fragment is alone in its cell on a clean face, where a film that grows is crowded and rough. Energies are electronic, with no zero-point energy unless they say so. The slab is Ni42Si48, with its lowest 51 atoms held, in a cell of 1.16 nm² by 25 Å, with a dipole correction. Its k-mesh is 2×2 shifted for structures and 3×3 shifted for energies, which are extrapolated from a Gaussian smearing of 0.2 eV. Each energy had a search for lower electronic states. rev-vdW-DF2's also tested for a magnet, and the other methods have spin only where it found one. Wavenumbers are with the slab held still, so by the reduced mass the stretch of a bond to one of its atoms is too low, by up to about half where that atom is much the lighter. Reactants and products are each at their lowest found, and apart, from runs that aren't among those timed here. Free molecules and solids were relaxed in rev-vdW-DF2 too, in cells and meshes of their own, and each method has one cutoff for them and the slab. Atoms count as bonded within 1.22 times the sum of their covalent radii plus 0.1 Å, and hollows of different stacking aren't told apart.", "search": "The learned potential PET-MAD began 18 scans and 40 guesses with the bonds half made, and refined the lowest, which it also tried at 24 other places. Another learned potential climbed from 32 copies of the lowest tops. DFT tried 4 of the lowest paths, and a lower one may exist. Moves between sites and conformers are taken to be faster than the step. One calculator jumped between all these structures, which is the likely cause of any warning on its trajectory's energy.", "known_errors": ["Against 15 barriers of small molecules on Ru, Rh, Ir and NiAl, derived from measurements (three are those of functionals that match molecular beams, one of them RPBE), the mean absolute error was 0.41 eV (46% of the mean size) in rev-vdW-DF2, 0.50 (55%) in r²SCAN+rVV10, 0.35 (39%) in optB88-vdW and 0.16 (18%) in RPBE. On average rev-vdW-DF2 put the 7 from the gas 0.56 eV (77%) too low, the 5 splittings on the surface 0.29 eV (31%) too low and the 3 recombinations 0.28 eV (22%) too high. In rev-vdW-DF2, 29 differences between them of over 0.2 eV (0.87 on average) were 58% off, and 86% had the right sign. So rev-vdW-DF2 missed our pass mark (0.2 eV and 25%, with differences under 50% off and 85% right in sign). RPBE met it. Trends between faces are barely tested. No measured case had a halogen, a precursor or a large ligand, or was on Mo or a silicide.", "A random 162 steps were searched again on PET-MAD alone, about three times as hard and from another seed. In rev-vdW-DF2 its top was over 0.1 eV lower (about 14% of a typical barrier) in 24, and that much higher in 11. Only 10 of the lower ones were converged saddles that lead to the products, and those were at most 0.5 eV lower.", "As a test of the program alone, VASP made r²SCAN+rVV10 single points on the same structures for 1099 steps of smaller fragments without spin. Its barriers differed from our DFT code's by a mean 0.004 eV (0.6% of their mean size), and by at most 0.03."], "outcome": "The top is a saddle that was converged on DFT's forces, with a negative curvature along its mode. DFT relaxations from its two sides gave the structures before and after it. Those could stop at 0.05 eV/Å, so either may be a shelf and no true minimum.", "top_above_the_reactants_eV": {"rev-vdW-DF2": 1.8, "r²SCAN+rVV10": 1.85, "optB88-vdW": 1.9, "RPBE": 2.0, "range": "0.20 eV, 11% of their mean size (0.10 eV without RPBE)"}, "top_above_the_free_molecule_eV": {"rev-vdW-DF2": -1.41, "r²SCAN+rVV10": -1.72, "optB88-vdW": -1.25, "RPBE": -0.48, "range": "1.24 eV, 102% of their mean size (0.47 eV without RPBE)", "signs": "agree"}, "reaction_energy_eV": {"rev-vdW-DF2": 0.33, "r²SCAN+rVV10": 0.23, "optB88-vdW": 0.32, "RPBE": 0.52, "range": "0.29 eV, 83% of their mean size (0.10 eV without RPBE)", "signs": "agree"}, "rates": {"about": "By transition-state theory, at kT/h over the highest in free energy of the top and the two sides, with no tunnelling, diffusion or count of equivalent paths. Where two fragments meet, a constant is per site, and is to be multiplied by both coverages. The adsorbate's atoms vibrate harmonically on a rigid slab, with imaginary modes and those under 50 cm⁻¹ raised to that, which understates the entropy of what is loosely bound.", "°C": [200, 300, 400], "forward": {"rev-vdW-DF2_zero_point_change_to_the_top_eV": -0.18, "rev-vdW-DF2_prefactor_over_the_top_at_300_°C_per_s": "6.7e+12", "log10_rate_constant_per_s": {"rev-vdW-DF2": [-4.5, -1.4, 0.8], "r²SCAN+rVV10": [-5.0, -1.8, 0.4], "optB88-vdW": [-5.5, -2.3, 0.0], "RPBE": [-6.6, -3.2, -0.7], "range": [2.1, 1.8, 1.5], "range_without_RPBE": [1.0, 0.9, 0.8]}}, "backward": {"rev-vdW-DF2_zero_point_change_to_the_top_eV": -0.09, "rev-vdW-DF2_prefactor_over_the_top_at_300_°C_per_s": "1.1e+13", "log10_rate_constant_per_s": {"rev-vdW-DF2": [-1.8, 0.8, 2.7], "r²SCAN+rVV10": [-3.4, -0.4, 1.6], "optB88-vdW": [-2.9, -0.1, 1.9], "RPBE": [-1.9, 0.8, 2.6], "range": [1.6, 1.2, 1.1], "range_without_RPBE": [1.6, 1.2, 1.1]}}, "from_the_gas": {"about": "Of an ideal gas that is trapped at every collision, and then either leaves or takes this step, on 15 sites a nm².", "collisions_per_site_and_s_at_10_Pa": [13000.0, 11000.0, 11000.0], "log10_chance_per_collision": {"rev-vdW-DF2": [0.0, 0.0, 0.0], "r²SCAN+rVV10": [0.0, 0.0, 0.0], "optB88-vdW": [0.0, 0.0, 0.0], "RPBE": [-0.2, -0.7, -1.3], "range": [0.2, 0.7, 1.3], "range_without_RPBE": [0.0, 0.0, 0.0]}}}, "in_rev-vdW-DF2": {"apart": {"CHCNH2*": "C to 2 Si; C to 1 Si", "CCNH2*": "C to 1 Ni and 2 Si; C to 1 Si", "H*": "H to 1 Si"}, "along_the_path": {"before": {"eV_against_the_top_on_the_structures_mesh": -1.33, "parting_C1–H2_Å": 1.1, "bonded": "C to 2 Si; C to 1 Si"}, "top": {"eV_against_the_top_on_the_structures_mesh": 0.0, "parting_C1–H2_Å": 1.54, "bonded": "C to 1 Ni and 2 Si; H to 1 Si; C to 1 Si"}, "after": {"eV_against_the_top_on_the_structures_mesh": -0.78, "parting_C1–H2_Å": 2.62, "bonded": "C to 1 Ni and 2 Si; H to 1 Ni and 1 Si; C to 1 Si"}}, "at_the_top": {"bonds_to_the_slab_Å": {"C1–Si(s)": [1.91, 1.98], "C1–Ni(s)": [2.15], "H2–Si(s)": [1.8], "C3–Si(s)": [1.93]}, "own_bonds_Å": {"C1–C3": 1.44, "C3–N4": 1.33, "N4–H5": 1.02, "N4–H6": 1.02}, "bader_charge_e": -1.65, "bader_charges_e": {"C1": -1.29, "H2": -0.04, "C3": -0.01, "N4": -1.14, "H5": 0.41, "H6": 0.41}, "work_function_eV": {"clean": 4.92, "with_it": 4.21}, "d_band_centre_of_the_bonded_atoms_when_clean_eV": -2.19, "largest_move_of_a_slab_atom_Å": 0.42, "wavenumbers_cm-1": "1383i 105 193 312 365 419 467 537 638 664 768 1004 1145 1198 1402 1591 3361 3502", "structure_Å": "C1 0.00 0.00 0.41; H2 -0.93 1.22 0.48; C3 0.24 -1.20 1.17; N4 -0.56 -1.61 2.15; H5 -1.42 -1.09 2.38; H6 -0.46 -2.54 2.54; Ni(s) 0.51 -0.80 -1.52; Si(s) -1.67 0.03 -0.65; Si(s) 1.57 0.83 -0.28; Si(s) 1.38 -2.31 0.08"}}, "notes": ["No barrier was sought between the gas and its adsorbed state."], "run_times": ["a search for a fragment's poses with the learned potential PET-MAD (96 atoms): 455 s on 16 vCPUs (AMD EPYC).", "a search for a step's saddles with the learned potential PET-MAD (96 atoms): 972 s on 16 vCPUs (AMD EPYC).", "rev-vdW-DF2 search for a saddle and its ends in our DFT code, with the learned potential PET-MAD choosing the steps, 2 runs (96 atoms): 451 to 2,086 s each on 16 vCPUs (AMD EPYC, Intel Xeon).", "rev-vdW-DF2 relaxation of a slab in our DFT code (90 atoms): 40 s on 16 vCPUs (AMD EPYC).", "rev-vdW-DF2 single point on a slab in our DFT code, with a search for lower electronic states, 3 runs (90 to 96 atoms): 27 to 290 s each on 16 vCPUs (AMD EPYC).", "r²SCAN+rVV10 single point on a slab in our DFT code, with a search for lower electronic states, 2 runs (90 to 96 atoms): 126 to 208 s each on 16 vCPUs (AMD EPYC, Intel Xeon).", "optB88-vdW single point on a slab in our DFT code, with a search for lower electronic states, 2 runs (90 to 96 atoms): 44 to 59 s each on 16 vCPUs (AMD EPYC).", "RPBE single point on a slab in our DFT code, with a search for lower electronic states, 2 runs (90 to 96 atoms): 29 to 38 s each on 16 vCPUs (AMD EPYC).", "searches for saddles and their ends with a learned potential, and not DFT (96 atoms): 18 s on one shared H100.", "rev-vdW-DF2 force constants of an adsorbate by finite differences in our DFT code (96 atoms): 1,096 s on 16 vCPUs (Intel Xeon)."]}